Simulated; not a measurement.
{"formula": "GeSi", "crystal": "ordered SiGe", "space_group": "F-43m", "property": "how much a point defect lowers the lattice thermal conductivity", "of": {"defect": "Cd on Si's site", "site": "4c (0.25, 0.25, 0.25)", "charge": -2, "unpaired_electrons": 0, "guest's_distance_from_that_site_in_r²SCAN_Å": 0.0, "masses_amu": {"Cd": 112.4, "Si": 28.1}, "1e20_per_cm3_as_percent_of_the_atoms": 0.21}, "series": ["Defects on Si's site in ordered SiGe, at a charge of −2, as scatterers of heat", "Cd on Si's site in ordered SiGe, at each charge, as a scatterer of heat", "Cd on Si's site in different crystals, at a charge of −2, as a scatterer of heat"], "method": {"programs": "VASP 6.6.1 for the forces, phono3py 4.13 for three-phonon scattering and the Boltzmann equation, FourPhonon 1.3 for four-phonon scattering, and our own scripts for the sum over the three lowest branches, isotope scattering (by Tamura's formula), relaxations, force constants and T-matrix", "steps": ["The defect's spin and starting structure were taken from a separate search of ours in VASP, among several structures. By that search's energies in r²SCAN, set against HSE06's band edges, this is its stable charge for Fermi levels from 0.81 to 1.09 eV above the valence-band top, in a gap of 1.09 eV.", "It was relaxed in r²SCAN in supercells of 64 and 216 sites, and from r²SCAN's structure in HSE06 and in PBEsol in 64, each at that method's own lattice constants, in a uniform background charge. Since one k-point can distort a defect in the small supercell, r²SCAN relaxed it there with 4 symmetric ones, and the force that one alone then leaves was taken out of the other two methods' relaxations. Its distances and stretching constants are given for the large supercell in r²SCAN, and for the small one in the other two.", "In each of those, force constants were calculated for the guest and its first neighbours, and for any far-moved or spin-bearing atoms and their neighbours, by moves of ±0.02 Å, with symmetry used for equivalent atoms. In r²SCAN's small supercell that was done for the nearest 17 atoms, out to about the second neighbours, and every method takes the outer ones' part from there. HSE06 and PBEsol take the change from the small supercell to the large one from r²SCAN. Further out, to about 11 Å, the change in the force constants comes from the defect's strain and the pure crystal's third-order constants.", "Each phonon's rate of scattering is the T-matrix's, which holds to all orders for one defect in an endless crystal (after Mingo and others, 2010). It's averaged over the defect's orientations, multiplied by the concentration, and added to the phonon's other rates. A rate that is given for a frequency is a weighted mean over the phonons within about 12% of it, each scaled to it as the fourth power (or within about 20% and as the square, for the pure crystal's). So near a sharp resonance it can be far from the rate at that very frequency. Mass and bonds interfere, so their separate parts don't add up to the whole. A resonance here is a frequency at which one scattering channel's phase shift rises through an odd multiple of π/2, where that channel scatters as strongly as it can. It may be sharp or very broad, and is counted only if the shift goes on by at least 0.1π before it falls back. The shifts are found with the crystal's spectrum smoothed over about 0.2% of its highest frequency, so a resonance that needs a sharper feature of that spectrum, such as a flat band's edge, isn't counted. In 200 tests on coarser grids of frequencies and wavevectors, 96% gave the same result within 3%. In the others the lowest resonance moved by up to 60%, or was found on only one grid.", "The pure crystal was relaxed in each method, at 0 K and with no thermal expansion. HSE06's was relaxed in r²SCAN with the hybrid's change in the forces and stress added, as found in a supercell of 64 atoms.", "Its harmonic force constants come from moving each atom by ±0.02 Å, in r²SCAN in a supercell of 216 atoms. HSE06's and PBEsol's are those, plus the method's own difference from r²SCAN in 64 atoms. Each supercell has one k-point, away from Γ, and a cutoff of 420 eV. The host's Ge has its d shell in the PAW core. The dipoles' long-range part has VASP's Born charges in PBEsol, and the electronic permittivity in r²SCAN from our DFT code.", "Its third- and fourth-order constants were fitted to the forces in small, randomly shaken supercells, in r²SCAN and in PBEsol. HSE06 has no fit of its own. It takes r²SCAN's, with the third order multiplied by 1.01, the ratio of the two methods' cubic forces in one shaken supercell.", "The conductivity is the lattice's alone, with three-phonon, four-phonon and natural isotope scattering, and is a mean over directions unless one is named. Relaxation times were summed over a mesh of 29,791 wavevectors, except in the three lowest branches, which our own script summed over 6,000 distinct ones that crowd towards Γ. There the three- and four-phonon rates are interpolated, with the three-phonon ones near Γ calculated on meshes two and four times as fine. For longer waves than were calculated, both are taken to fall as the square of the frequency. What the full solution of the Boltzmann equation adds to the relaxation times' result was taken from a mesh of 9,261 wavevectors, and the tunnelling between branches was added."], "known_error": "This method missed our pass mark against measurements at 300 K. For 11 impurities that give few free carriers, r²SCAN's added thermal resistivity is typically off by a factor of 1.6, either way, where the mark was 1.5. The worst three are off by 2.5 to 3, and the conductivity itself typically by 22%. Of 21 pairs of their samples that differ clearly, 15 are in the right order. A twelfth impurity gave no result. It's much worse for dopants that give free carriers. For five in Si, 3C-SiC and GaN, the measured added resistivity is typically four times r²SCAN's, and can be far more, probably because the carriers' own scattering is left out. So these values aren't those of a crystal with that many free carriers. The change in the force constants is cut off beyond the nearest atoms, in every method alike. Against r²SCAN's own forces for a frozen sound wave, on ten dopants, that put the bonds' part of the scattering off by about 10% in the middle of the acoustic band, and by a typical factor of 1.5 (2.7 at worst) at the lowest frequencies tested, either way. Against published calculations of 12 defects, r²SCAN's added resistivity is within 40% for nine. For three shallow dopants it's about two to four times smaller than theirs, which we haven't explained."}, "results": {"r²SCAN": {"mean_conductivity_at_300_K_without_free_carriers_W_per_m_K": {"pure": 128, "1e17 per cm³": 126, "1e18 per cm³": 115, "1e19 per cm³": 84.7, "1e20 per cm³": 42.5, "1e21 per cm³": 17.5}, "defects_per_cm3_that_lower_it_by": {"a tenth": 9.7e+17, "half": 3e+19}, "with_1e20_defects_per_cm3": {"fall_at_300_K_percent": 67, "added_thermal_resistivity_at_300_K_m_K_per_kW": 16, "conductivity_at_300_K_with_part_of_the_scattering_W_per_m_K": {"the change of mass alone": 62.8, "the change of the bonds alone": 58.7}, "other_conductivities_W_per_m_K": {"at 200 K": {"pure": 194, "with_defects": 60.0}, "at 400 K": {"pure": 95.0, "with_defects": 34.5}, "at 600 K": {"pure": 61.1, "with_defects": 26.0}, "with boundaries that limit free paths to 20 nm, at 300 K": {"pure": 10.5, "with_defects": 7.48}, "with boundaries that limit free paths to 100 nm, at 300 K": {"pure": 29.5, "with_defects": 14.6}, "with boundaries that limit free paths to 1000 nm, at 300 K": {"pure": 73.1, "with_defects": 23.8}}, "below_which_half_of_the_heat_is_carried_by_relaxation_times_at_300_K": {"frequency_THz": {"pure": 2.1}, "free_path_nm": {"pure": 780}}, "mean_scattering_rates_of_phonons_at_300_K_per_ns": {"0.5 THz": {"by_the_defects": 0.033, "by_their_mass_alone": 0.014, "by_their_bonds_alone": 0.017, "in_the_pure_crystal": 0.74}, "1 THz": {"by_the_defects": 0.8, "by_their_mass_alone": 0.26, "by_their_bonds_alone": 0.29, "in_the_pure_crystal": 1.9}, "1.5 THz": {"by_the_defects": 20, "by_their_mass_alone": 2.0, "by_their_bonds_alone": 1.9, "in_the_pure_crystal": 2.6}, "2 THz": {"by_the_defects": 160, "by_their_mass_alone": 14, "by_their_bonds_alone": 17, "in_the_pure_crystal": 4.0}, "3 THz": {"by_the_defects": 100, "by_their_mass_alone": 49, "by_their_bonds_alone": 110, "in_the_pure_crystal": 22}, "4 THz": {"by_the_defects": 76, "by_their_mass_alone": 23, "by_their_bonds_alone": 64, "in_the_pure_crystal": 33}}}, "lowest_resonance": {"frequency_THz": 1.8}, "the_guest's_neighbours": [{"to": "4 Ge", "distance_Å": 2.52, "stretching_constant_eV_per_Å2": 6.6}], "Si's_neighbours_in_the_pure_crystal": [{"to": "4 Ge", "distance_Å": 2.4, "stretching_constant_eV_per_Å2": 7.3}], "principal_stiffnesses_against_moving_that_atom_alone_eV_per_Å2": {"Cd": [9.0, 9.0, 9.0], "Si in the pure crystal": [13.1, 13.1, 13.1]}}, "HSE06": {"mean_conductivity_at_300_K_without_free_carriers_W_per_m_K": {"pure": 133, "1e17 per cm³": 131, "1e18 per cm³": 120, "1e19 per cm³": 89.2, "1e20 per cm³": 45.2, "1e21 per cm³": 18.7}, "defects_per_cm3_that_lower_it_by": {"a tenth": 1e+18, "half": 3.1e+19}, "with_1e20_defects_per_cm3": {"fall_at_300_K_percent": 66, "added_thermal_resistivity_at_300_K_m_K_per_kW": 15, "conductivity_at_300_K_with_part_of_the_scattering_W_per_m_K": {"the change of mass alone": 66.2, "the change of the bonds alone": 61.6}, "other_conductivities_W_per_m_K": {"at 200 K": {"pure": 203, "with_defects": 64.2}, "at 400 K": {"pure": 99.5, "with_defects": 36.5}, "at 600 K": {"pure": 64.4, "with_defects": 27.5}, "with boundaries that limit free paths to 20 nm, at 300 K": {"pure": 10.7, "with_defects": 7.63}, "with boundaries that limit free paths to 100 nm, at 300 K": {"pure": 30.5, "with_defects": 15.0}, "with boundaries that limit free paths to 1000 nm, at 300 K": {"pure": 75.5, "with_defects": 24.5}}, "below_which_half_of_the_heat_is_carried_by_relaxation_times_at_300_K": {"frequency_THz": {"pure": 2.2}, "free_path_nm": {"pure": 810}}, "mean_scattering_rates_of_phonons_at_300_K_per_ns": {"0.5 THz": {"by_the_defects": 0.032, "by_their_mass_alone": 0.013, "by_their_bonds_alone": 0.017, "in_the_pure_crystal": 0.68}, "1 THz": {"by_the_defects": 0.78, "by_their_mass_alone": 0.25, "by_their_bonds_alone": 0.29, "in_the_pure_crystal": 1.9}, "1.5 THz": {"by_the_defects": 18, "by_their_mass_alone": 1.9, "by_their_bonds_alone": 1.9, "in_the_pure_crystal": 2.6}, "2 THz": {"by_the_defects": 170, "by_their_mass_alone": 14, "by_their_bonds_alone": 16, "in_the_pure_crystal": 3.8}, "3 THz": {"by_the_defects": 110, "by_their_mass_alone": 50, "by_their_bonds_alone": 120, "in_the_pure_crystal": 22}, "4 THz": {"by_the_defects": 78, "by_their_mass_alone": 23, "by_their_bonds_alone": 66, "in_the_pure_crystal": 30}}}, "lowest_resonance": {"frequency_THz": 1.8}, "the_guest's_neighbours": [{"to": "4 Ge", "distance_Å": 2.5, "stretching_constant_eV_per_Å2": 7.1}], "Si's_neighbours_in_the_pure_crystal": [{"to": "4 Ge", "distance_Å": 2.4, "stretching_constant_eV_per_Å2": 7.7}], "principal_stiffnesses_against_moving_that_atom_alone_eV_per_Å2": {"Cd": [9.2, 9.2, 9.2], "Si in the pure crystal": [13.5, 13.5, 13.5]}}, "PBEsol": {"mean_conductivity_at_300_K_without_free_carriers_W_per_m_K": {"pure": 107, "1e17 per cm³": 106, "1e18 per cm³": 97.5, "1e19 per cm³": 73.8, "1e20 per cm³": 38.8, "1e21 per cm³": 16.5}, "defects_per_cm3_that_lower_it_by": {"a tenth": 1.2e+18, "half": 3.7e+19}, "with_1e20_defects_per_cm3": {"fall_at_300_K_percent": 64, "added_thermal_resistivity_at_300_K_m_K_per_kW": 16, "conductivity_at_300_K_with_part_of_the_scattering_W_per_m_K": {"the change of mass alone": 57.0, "the change of the bonds alone": 50.5}, "other_conductivities_W_per_m_K": {"at 200 K": {"pure": 168, "with_defects": 54.9}, "at 400 K": {"pure": 77.5, "with_defects": 31.1}, "at 600 K": {"pure": 48.1, "with_defects": 22.9}, "with boundaries that limit free paths to 20 nm, at 300 K": {"pure": 9.7, "with_defects": 6.96}, "with boundaries that limit free paths to 100 nm, at 300 K": {"pure": 26.1, "with_defects": 13.4}, "with boundaries that limit free paths to 1000 nm, at 300 K": {"pure": 61.0, "with_defects": 21.7}}, "below_which_half_of_the_heat_is_carried_by_relaxation_times_at_300_K": {"frequency_THz": {"pure": 1.9}, "free_path_nm": {"pure": 840}}, "mean_scattering_rates_of_phonons_at_300_K_per_ns": {"0.5 THz": {"by_the_defects": 0.048, "by_their_mass_alone": 0.017, "by_their_bonds_alone": 0.027, "in_the_pure_crystal": 0.9}, "1 THz": {"by_the_defects": 1.4, "by_their_mass_alone": 0.34, "by_their_bonds_alone": 0.48, "in_the_pure_crystal": 2.1}, "1.5 THz": {"by_the_defects": 210, "by_their_mass_alone": 3.0, "by_their_bonds_alone": 4.1, "in_the_pure_crystal": 2.7}, "2 THz": {"by_the_defects": 57, "by_their_mass_alone": 37, "by_their_bonds_alone": 140, "in_the_pure_crystal": 7.5}, "3 THz": {"by_the_defects": 84, "by_their_mass_alone": 28, "by_their_bonds_alone": 82, "in_the_pure_crystal": 34}, "4 THz": {"by_the_defects": 74, "by_their_mass_alone": 21, "by_their_bonds_alone": 66, "in_the_pure_crystal": 35}}}, "lowest_resonance": {"frequency_THz": 1.6}, "the_guest's_neighbours": [{"to": "4 Ge", "distance_Å": 2.5, "stretching_constant_eV_per_Å2": 7.0}], "Si's_neighbours_in_the_pure_crystal": [{"to": "4 Ge", "distance_Å": 2.41, "stretching_constant_eV_per_Å2": 7.2}], "principal_stiffnesses_against_moving_that_atom_alone_eV_per_Å2": {"Cd": [8.9, 8.9, 8.9], "Si in the pure crystal": [12.3, 12.3, 12.3]}}}, "agreement": "At 300 K, 1e20 of these defects per cm³ lower the mean conductivity by 67% in r²SCAN, 66% in HSE06 and 64% in PBEsol. So the methods agree closely on the added resistivity, whose largest value is 1.12 times the smallest. Beside that of the Si that it replaces, the guest's mean stiffness is 31% lower in r²SCAN, 31% lower in HSE06 and 27% lower in PBEsol. In every method the changes of mass and of the bonds scatter about equally. The lowest resonance is at 1.8 THz in r²SCAN, 1.8 THz in HSE06 and 1.6 THz in PBEsol.", "structure": {"host": {"cell_in_Å": {"r²SCAN": {"a": 5.553}, "HSE06": {"a": 5.546}, "PBEsol": {"a": 5.56}}, "sites_in_r²SCAN": [["Ge", "4a", 0.0, 0.0, 0.0], ["Si", "4c", 0.25, 0.25, 0.25]], "starting_structure": "a calculated one from the Materials Project"}, "the_guest's_place_in_r²SCAN_as_fractions_of_the_cell": [0.25, 0.25, 0.25], "nearby_atoms_in_r²SCAN_in_Å_from_the_guest_with_x_along_a_and_y_in_the_plane_of_a_and_b": [["Cd", 0.0, 0.0, 0.0], ["Ge", -1.45, -1.45, -1.46], ["Ge", 1.46, -1.45, 1.45], ["Ge", -1.45, 1.46, 1.45], ["Ge", 1.45, 1.45, -1.45], ["Si", -2.79, -2.79, -0.04], ["Si", 0.04, -2.79, 2.79], ["Si", -2.79, 0.04, 2.79], ["Si", 2.79, 2.79, -0.04], ["Si", 0.04, 2.79, -2.79], ["Si", 2.79, 0.04, -2.79], ["Si", -2.8, -0.04, -2.8], ["Si", 2.8, -0.04, 2.8], ["Si", 2.8, -2.8, 0.04], ["Si", -0.04, -2.8, -2.8], ["Si", -2.8, 2.8, 0.04], ["Si", -0.04, 2.8, 2.8]]}, "notes": {"on all the methods": ["These values are for this defect alone, spread at random, with no clusters or precipitates. The higher concentrations may be far more than the crystal can dissolve.", "A charged defect comes with free carriers or with other defects that balance its charge, and their own scattering is left out, as is any heat that carriers conduct. For a shallow dopant, the free carriers can scatter more than the dopant does.", "Spin–orbit coupling is left out.", "In r²SCAN, the added resistivity at 1e20 per cm³ changes by 1.5% without the finest mesh of wavevectors, by relaxation times, and by 2.7% if the second neighbours' own force constants come from the strain alone.", "The real material's atoms are disordered, which scatters phonons strongly. This ordered model conducts much better, so a defect lowers its conductivity by a larger share.", "The pure crystal's own force constants and scattering rates were calculated once beforehand, in 105 core-hours, which the runs below leave out.", "VASP prints its BRMIX warning once in a charged cell's first, rough run, since that starts from neutral atoms' density. That one is harmless."]}, "run_times": ["r²SCAN relaxation in VASP, 2 runs (64 to 216 atoms): 252 to 783 s each on 32 vCPUs (AMD EPYC).", "r²SCAN relaxation in VASP (64 atoms): 45 s on 16 vCPUs (Intel Xeon).", "r²SCAN force constants in VASP (64 atoms): 461 s on 16 vCPUs (Intel Xeon).", "the change in the force constants, and the supercell's stability, 4 runs: 1 to 2 s each on 4 vCPUs (AMD EPYC, Intel Xeon).", "r²SCAN force constants in VASP, 2 runs (216 atoms): 1,236 to 1,374 s each on 32 vCPUs (AMD EPYC).", "the T-matrix, and the Boltzmann equation in phono3py, 3 runs: 246 to 401 s each on 16 vCPUs (AMD EPYC, Intel Xeon).", "the scattering's phase shifts, for any resonances, 3 runs: 79 to 84 s each on 16 vCPUs (Intel Xeon).", "HSE06 relaxation in VASP (64 atoms): 290 s on 16 vCPUs (AMD EPYC).", "HSE06 force constants in VASP (64 atoms): 1,275 s on 16 vCPUs (Intel Xeon).", "PBEsol relaxation in VASP (64 atoms): 69 s on 16 vCPUs (AMD EPYC).", "PBEsol force constants in VASP (64 atoms): 126 s on 16 vCPUs (AMD EPYC)."]}